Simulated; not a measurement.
{"formula": "La11Zn4In9", "space_group": "Cmmm", "property": "relaxed structure and formation energy", "method": {"name": "r²SCAN", "program": "dft", "known_error": "On alloys and other crystals with few anions or none in our tests, it missed measured formation enthalpies by 0.05 eV per atom and volumes by 1.5% on average. Its competing phases and elements may have used any of our builds. Put on one zero, their energies agreed within 0.13 meV per atom in nine of ten, but about one magnetic run in fifty ended in another state."}, "notes": ["A learned potential took the relaxation's first steps, and DFT finished it. No distortion of lower symmetry was looked for, except any that an order of spins or orbitals brings, so the crystal may be unstable against one.", "The hull is built from a list of measured and predicted phases of these elements, in the same method. Most of those were relaxed by a learned potential and then loosely by DFT, which in a few left the potential's cell as it was.", "The states at the Fermi level are averaged over about 0.1 eV.", "A label such as La1 counts that element's sites, in the structure's order.", "The formation energy is relative to double hcp La, hcp Zn and tetragonal In.", "Our list of phases has no other structure of this formula, so none was compared."], "caution": "Some of these results are doubtful; see the notes after them.", "structure": {"cell": {"a": 15.208, "b": 22.824, "c": 3.948}, "sites": [["La", "2a", 0, 0, 0], ["La", "4g", 0.3044, 0, 0], ["La", "4i", 0, 0.163, 0], ["La", "4i", 0, 0.3715, 0], ["La", "8p", 0.2353, 0.177, 0], ["Zn", "8q", 0.1541, 0.398, 0.5], ["In", "2c", 0.5, 0, 0.5], ["In", "8q", 0.1017, 0.2676, 0.5], ["In", "8q", 0.148, 0.0717, 0.5]], "relaxed_in": "r²SCAN", "before_relaxation": {"source": "a calculated one from the Alexandria database", "space_group": "Cmmm", "cell": {"a": 15.29, "b": 22.942, "c": 3.93}, "sites": [["La", "2a", 0, 0, 0], ["La", "4g", 0.3018, 0, 0], ["La", "4i", 0, 0.1612, 0], ["La", "4i", 0, 0.369, 0], ["La", "8p", 0.2364, 0.176, 0], ["Zn", "8q", 0.1519, 0.3993, 0.5], ["In", "2c", 0.5, 0, 0.5], ["In", "8q", 0.1026, 0.2654, 0.5], ["In", "8q", 0.1464, 0.0719, 0.5]]}}, "values": {"formation_energy_eV_per_atom": -0.562, "energy_above_hull_meV_per_atom": 33, "cohesive_energy_eV_per_atom": 3.51, "band_gap_eV": 0.0, "states_at_fermi_level_per_eV_per_atom": 0.58, "unenhanced_sommerfeld_coefficient_mJ_per_K2_per_mol_of_atoms": 1.37, "density_g_per_cm3": 6.84, "volume_Å3_per_atom": 28.55, "magnetic_order": "ferromagnetic", "kind_of_order_is_decided_in_this_method": false, "net_moment_μB_per_formula_unit": 1.84, "dimensions_of_bonding": 3, "is_polar": false, "nearest_neighbours_Å": {"Zn–In": 3.08, "La–Zn": 3.11, "La–In": 3.38}, "neighbours": {"La1": "8 In at 3.41 Å and 4 La (2 at 3.72 and 2 at 3.95 Å) [cuboctahedron]", "La2 and La4": "4 Zn at 3.12 Å, 6 In at 3.45 to 3.57 Å and 2 La at 3.95 Å", "La3": "8 In (4 at 3.46 and 4 at 3.65 Å) and 5 La (2 at 3.59, 1 at 3.72 and 2 at 3.95 Å)", "La5": "2 Zn at 3.11 Å, 4 La (1 at 3.36, 1 at 3.59 and 2 at 3.95 Å) and 6 In (2 at 3.38, 2 at 3.41 and 2 at 3.51 Å)", "Zn": "3 In (1 at 3.08, 1 at 3.09 and 1 at 3.30 Å) and 6 La (2 at 3.11 and 4 at 3.12 Å)", "In1": "4 Zn at 3.30 Å and 8 La (4 at 3.54 and 4 at 3.57 Å)", "In2 and In3": "1 Zn at 3.08 to 3.09 Å, 1 In at 3.09 to 3.27 Å and 8 La at 3.38 to 3.65 Å"}, "shortest_distances_of_other_pairs_Å": {"Zn–Zn": 3.95}, "lowest_mixture_of_other_formulas": [{"formula": "LaIn", "space_group": "I4/mmm", "share_of_atoms": 0.75, "formation_energy_eV_per_atom": -0.66, "structure_is_from": "our own calculations"}, {"formula": "LaZn2", "space_group": "Imma", "share_of_atoms": 0.25, "formation_energy_eV_per_atom": -0.4, "structure_is_from": "the Materials Project"}], "energy_above_that_mixture_meV_per_atom": 33}, "notes_on_the_results": {"notes": ["The relaxed crystal is itself among the listed phases, one from Alexandria.", "The magnetic order is undecided, since a rougher run with opposed spins, which are slight within the atomic spheres, ended near or below parallel spins and wasn't followed up. DFT often gives a metal weak moments that the real one lacks, so this one's may not be real."]}, "run_times": {"relaxation_and_ground_state": ["The learned potential PET-MAD, first guess at the structure, which DFT may not use (24 atoms): 9 s on 4 vCPUs (Intel Xeon).", "r²SCAN single point (24 atoms, 18 k-points, spin-polarised): 2.1 min on 4 vCPUs (Intel Xeon).", "r²SCAN single point, 13 runs: from 7 s (24 atoms, 56 k-points, light settings) to 1.8 min (24 atoms, 56 k-points, spin-polarised, light settings) on 16 vCPUs, summing to 12 min.", "r²SCAN relaxation, 2 runs (24 atoms, 64 k-points): 17 s (4 steps) and 41 s (spin-polarised, 5 steps) on 16 vCPUs (AMD EPYC).", "r²SCAN single point with band energies (24 atoms, 168 k-points, bands at 72 k-points, spin-polarised): 2.1 min on 16 vCPUs (AMD EPYC).", "Together these used 4.2 vCPU-hours."]}}